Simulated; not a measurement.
{"formula": "Ba2Sr3Zn2", "space_group": "Cmmm", "property": "electric field gradients and quadrupole couplings", "method": {"name": "r²SCAN", "program": "dft", "known_error": "In our tests on 74 crystals, 83 quadrupole couplings of various elements lay typically 10% from the measured ones, and within 25% four times in five, though small ones can be far off."}, "notes": ["The gradients are for atoms at rest. Vzz is the tensor's principal value of largest size. A coupling is the size of eQVzz/h, for the isotope's tabulated quadrupole moment Q (Stone, IAEA, INDC(NDS)-0833, 2021). A site's number counts its element's sites in the structure's order."], "caution": "Some of these results are doubtful; see the notes after them.", "structure": {"cell": {"a": 4.064, "b": 36.649, "c": 4.025}, "sites": [["Ba", "4i", 0, 0.1942, 0], ["Sr", "2c", 0.5, 0, 0.5], ["Sr", "4i", 0, 0.0908, 0], ["Zn", "4j", 0, 0.3606, 0.5]], "relaxed_in": "r²SCAN", "starting_structure": "a calculated one from the Alexandria database"}, "values": {"sites": {"Ba": {"Vzz_1e21_V_per_m2": 1.32, "asymmetry": 0.95, "isotope": "137Ba", "quadrupole_coupling_size_MHz": 7.5, "highest_NQR_line_MHz": 4.28}, "Sr1": {"Vzz_1e21_V_per_m2": -1.61, "asymmetry": 0.4, "isotope": "87Sr", "quadrupole_coupling_size_MHz": 11.9, "highest_NQR_line_MHz": 1.96}, "Sr2": {"Vzz_1e21_V_per_m2": 1.43, "asymmetry": 0.04, "isotope": "87Sr", "quadrupole_coupling_size_MHz": 10.5, "highest_NQR_line_MHz": 1.76}, "Zn": {"Vzz_1e21_V_per_m2": 0.72, "asymmetry": 0.22, "Vzz_axis": "along b", "isotope": "67Zn", "quadrupole_coupling_size_MHz": 2.14, "highest_NQR_line_MHz": 0.635}}}, "ground_state": {"method": "r²SCAN", "program": "dft", "energy_above_hull_meV_per_atom": 25, "magnetic_order": "none"}, "notes_on_the_results": {"notes": ["At Ba, Sr1 and Sr2, a coarser mesh of k-points may change the gradient by up to a quarter, or by 0.04 × 10²¹ V/m² where it is small.", "Where the asymmetry is near 1, Vzz's sign and axis say little."]}, "run_times": {"this_property": ["r²SCAN single point with electric field gradients, 2 runs (7 atoms): 15 s (640 k-points) and 26 s (1,260 k-points) on 16 vCPUs (AMD EPYC)."]}}